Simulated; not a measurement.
{"formula": "BaYAgTe3", "space_group": "Cmcm", "property": "orbital make-up of the electronic states", "method": {"name": "r²SCAN+rVV10, with Löwdin's projections of the states", "program": "our DFT code", "known_error": "In our tests on 61 crystals, our DFT code and VASP agreed within 0.05 eV on a centre and 1 point on a share nine times in ten, but another choice of orbitals often changes a share by 10 to 60% of itself, and typically moves a centre by 0.1 eV, or by 0.3 for an early metal's d and 0.7 for a metal's p."}, "notes": ["Our DFT code projects the states on free atoms' orbitals, made orthogonal by Löwdin's method, and our own script averages over energy, so counts and shares are approximate.", "A shell's centre is the mean energy of the middle 80% of its filled states, over all its element's atoms, and its marks are the means around their 10% and 90% points. Its count includes its share of the bonds, so a formally empty shell has one too.", "Energies are from the valence-band top, and states are counted down to −12 eV, or −17 for Ba 5p, Y 4d, Te 5s and Te 5p. A shell may have gaps between its marks, so its centre is a mean and needn't be a level. Weight in a distant band can pull a mark far out, and the centre too.", "The shares of the highest filled and the lowest empty state are means over any states that are degenerate with them. Those within 0.3 eV can differ, since a flatter band nearby can outweigh that state.", "The rest of the states lies in shells that aren't named, such as most elements' outer s, or in no orbital, as between the atoms. Most metals' empty p shells aren't projected on, so their neighbours' counts and shares take in part of that weight.", "The empty d shell of Ba is projected on for the shares, and not for the counts.", "The d shells of Ba and Y are wide enough to take in part of the neighbours' states, so their weight in the filled states can be too high.", "These states are calculated without spin–orbit coupling, which would split Ba 5p and Te 5p.", "The remaining notes are on the crystal's structure and ground state.", "r²SCAN+rVV10 puts Cu's and Ag's filled d levels too high, so such a compound's gap is typically 0.6 to 1.1 eV too narrow, and can close.", "With spin–orbit coupling a gap in r²SCAN+rVV10 is usually too narrow, so it needn't be nearer the real one than the gap without."], "structure": {"cell": {"a": 4.505, "b": 14.956, "c": 11.418}, "sites": [["Ag", "4c", 0, 0.4683, 0.25], ["Ba", "4c", 0, 0.7552, 0.25], ["Y", "4a", 0, 0, 0], ["Te", "4c", 0, 0.0797, 0.25], ["Te", "8f", 0, 0.3608, 0.0509]], "relaxed_in": "r²SCAN+rVV10", "starting_structure": "a measured one from the Crystallography Open Database"}, "values": {"filled_shells": {"Ag 4d": {"electrons_per_atom": 9.9, "centre_eV": -4.39, "lower_mark_eV": -4.8, "upper_mark_eV": -2.5}, "Ba 5p": {"electrons_per_atom": 6.0, "centre_eV": -13.57, "lower_mark_eV": -13.7, "upper_mark_eV": -13.1}, "Y 4d": {"electrons_per_atom": 1.9, "centre_eV": null, "lower_mark_eV": null, "upper_mark_eV": -1.2}, "Te 5s": {"electrons_per_atom": 1.8, "centre_eV": -10.8, "lower_mark_eV": -11.3, "upper_mark_eV": -9.2}, "Te 5p": {"electrons_per_atom": 4.9, "centre_eV": -2.29, "lower_mark_eV": -4.3, "upper_mark_eV": -0.9}}, "shares_within_0.3_eV_of_the_valence_band_top_percent": {"Te 5p": 84, "Ag 4d": 9, "Y 4d": 3, "Ba 5d": 2, "the rest": 2}, "shares_within_0.3_eV_of_the_conduction_band_bottom_percent": {"Y 4d": 54, "Ba 5d": 30, "Te 5p": 6, "Ag 4d": 2, "the rest": 7}, "shares_of_the_highest_filled_state_percent": {"Te 5p": 88, "Ag 4d": 9, "Ba 5d": 1, "the rest": 2}, "shares_of_the_lowest_empty_state_percent": {"Y 4d": 54, "Ba 5d": 32, "Te 5p": 4, "Ag 4d": 2, "the rest": 8}}, "ground_state": {"method": "r²SCAN+rVV10", "program": "our DFT code", "energy_above_hull_meV_per_atom": 0, "magnetic_order": "none"}, "notes_on_the_results": {"notes": ["Part of Y 4d lies far down, among the s bands, which pull its lower mark down to −9.0 eV, and can pull its centre too, which comes out at −2.89 eV, so neither is given as a value.", "The highest energy at which Ba 5p holds most of the states is −13.37 eV, and the next band begins 1.70 eV above that."]}, "run_times": {"this_property": ["Our DFT code, r²SCAN+rVV10 single point with density of states, 2 runs (12 atoms, 108 k-points, 845-point k-mesh for the density of states): 39 to 46 s each on 16 vCPUs (AMD EPYC).", "Of these, the runs added for the analysis of the shells used 12 vCPU-minutes.", "Of these, the runs added for the analysis of the band edges used 10 vCPU-minutes."]}}